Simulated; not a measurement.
{"formula": "Na2Mg(SO4)2·16H2O", "space_group": "P-1", "property": "band gap", "method": {"name": "HSE06, without phonons or spin–orbit coupling, but for the values that name the coupling", "program": "dft"}, "notes": ["Coordinates of k are in the reciprocal axes of the conventional cell."], "values": {"band_gap_eV": 7.22, "gap_type": "indirect", "valence_top_at": "zone-boundary point k = (0.5, 0.5, 0.5)", "conduction_bottom_at": "Γ", "least_direct_gap_eV": 7.25, "least_direct_gap_at": "Γ", "band_gap_with_spin_orbit_eV": 7.22}, "structure": {"cell": {"a": 6.492, "b": 6.547, "c": 14.309, "alpha": 87.62, "beta": 79.43, "gamma": 65.73}, "sites": [["Na", "2i", 0.2503, 0.9476, 0.5494], ["Mg", "1a", 0, 0, 0], ["H", "2i", 0.0825, 0.9651, 0.8065], ["H", "2i", 0.144, 0.0712, 0.1662], ["H", "2i", 0.1736, 0.1979, 0.7229], ["H", "2i", 0.1841, 0.576, 0.667], ["H", "2i", 0.2055, 0.762, 0.3691], ["H", "2i", 0.1846, 0.5485, 0.9694], ["H", "2i", 0.1993, 0.5959, 0.0732], ["H", "2i", 0.2033, 0.997, 0.3492], ["H", "2i", 0.214, 0.422, 0.8344], ["H", "2i", 0.3223, 0.3722, 0.5401], ["H", "2i", 0.2878, 0.3315, 0.4399], ["H", "2i", 0.356, 0.0964, 0.9204], ["H", "2i", 0.4052, 0.9926, 0.7275], ["H", "2i", 0.4303, 0.5674, 0.642], ["H", "2i", 0.443, 0.8333, 0.9148], ["H", "2i", 0.4486, 0.4203, 0.85], ["S", "2i", 0.2387, 0.3927, 0.2449], ["O", "2i", 0.0116, 0.4883, 0.7543], ["O", "2i", 0.0253, 0.0533, 0.1394], ["O", "2i", 0.1179, 0.6632, 0.0213], ["O", "2i", 0.1603, 0.9086, 0.3992], ["O", "2i", 0.2538, 0.0359, 0.7109], ["O", "2i", 0.296, 0.5911, 0.6144], ["O", "2i", 0.3003, 0.1484, 0.2512], ["O", "2i", 0.2961, 0.4754, 0.3271], ["O", "2i", 0.3267, 0.9697, 0.9481], ["O", "2i", 0.3318, 0.254, 0.4972], ["O", "2i", 0.3346, 0.3594, 0.8723], ["O", "2i", 0.3688, 0.4343, 0.1552]], "relaxed_in": "r²SCAN+rVV10", "starting_structure": "a measured one from the Crystallography Open Database"}, "ground_state": {"method": "r²SCAN+rVV10", "program": "dft", "energy_above_hull_meV_per_atom": 3, "band_gap_eV": 5.87, "magnetic_order": "none"}, "notes_on_the_results": {"notes": ["Spin–orbit coupling doesn't change the gap in r²SCAN on this structure, and so is taken not to change HSE06's."], "on_the_method": {"known_error": "In our tests on 19 crystals other than halides to which it gave over 6 eV, HSE06 missed the measured gap, mostly an edge of absorption, by 0.65 eV on average, and was usually too narrow."}}, "run_times": {"this_property": ["HSE06 single point with band energies (61 atoms, 12 k-points, bands at 6 k-points): 48 s on 16 vCPUs (AMD EPYC).", "r²SCAN single point, 2 runs (61 atoms): 10 s (24 k-points) and 17 s (72 k-points) on 16 vCPUs (AMD EPYC).", "r²SCAN single point with band energies, 2 runs (61 atoms, 24 k-points): 17 s (bands at 30 k-points) and 20 s (bands at 75 k-points) on 16 vCPUs (AMD EPYC).", "r²SCAN+SOC single point with band energies (61 atoms, 24 k-points, with a search for the band edges over many further k-points): 25 s on 16 vCPUs (AMD EPYC).", "Together these used 37 vCPU-minutes.", "Of these, the runs added for a study of the band edges with spin–orbit coupling (methods run: r²SCAN, r²SCAN+SOC) used 24 vCPU-minutes.", "A calculation may also rest on runs that weren't added for it."]}}